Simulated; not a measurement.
{"material": "amorphous Ge₃₄S₃₆Te₃₀", "nominal_atomic_percent": {"Ge": 34.0, "S": 36.0, "Te": 30.0}, "how_its_cells_were_made": "A learned potential (a NEP) cooled 6 melts of about 100 atoms (starting temperature 1200 K) at 0.7 K/ps, under 0.3 GPa, and another, PET-MAD, annealed them. VASP, in r²SCAN+rVV10 without spin, then relaxed each glass's atoms and volume at 0 K. The melts were cooled under a load, which was chosen to bring six trial glasses near their measured densities. So fast a quench leaves more disorder than a real glass has, and the composition may really crystallise or unmix.", "cells": 6, "density": {"method": "The volume that VASP's r²SCAN+rVV10 gave after the learned potential's quench.", "known_error": "It was about 4% under the measured density in 32 chalcogenide glasses and films.", "g_per_cm3": 4.15}, "thermal_conductivity": {"method": "Calculated by the harmonic theory of Allen and Feldman, in r²SCAN+rVV10 without spin, by our plane-wave PAW DFT code. That relaxed each cell's atoms again at its volume, to 0.003 eV/Å, and found its force constants by perturbation theory, at 300 eV and Γ. They were interpolated to 4×4×4 wavevectors, with the long-ranged forces of the Born charges. Those forces are left out in cells 3, 4 and 5, where the filled and empty levels at that k-point, which may be a defect's, lie within 0.5 eV, and the levels there are smeared by 0.05 eV. A mode's diffusivity sums its couplings to the others by the heat flux, and we gave that sum's delta function a Gaussian's standard deviation of 0.45 to 0.46 meV, which is four spacings of the lower half of the modes. The modes have Bose–Einstein statistics, and the structure is frozen at every temperature. Anharmonicity, the long free paths of sound waves, any electrons' heat and a film's interfaces are left out.", "known_error": "It usually reads low, and it failed its check on changes. For about 35 chalcogenide glasses and films at room temperature, it gave a median of about 0.75 of the measured value, and 0.6 to 1.15 for eight in ten. Most bulk selenides read about 0.7, as did Ge₂Sb₂Te₅, the best-measured film, while one laboratory's films and two Te-rich glasses mostly read high. It followed the changes among bulk Ge–Ga–Se glasses, but among like tellurides it did worse than assuming none. Other temperatures are unchecked, and many such glasses soften or crystallise below 600 K.", "numerical_tests": "In tests on about ten chalcogenide cells, another k-point moved the value at 300 K by up to 4%, and the recommended 500 eV by about 1% at most. Leaving out the Born charges' forces lowered it by 2 to 6%. VASP's force constants, with our own sum, gave 7% more in one cell. Twice the atoms moved GeSe₂'s by −1 ± 3%.", "at_300_k_w_per_m_k": 0.149, "its_standard_error_over_the_cells": 0.003, "by_cell_at_300_k_w_per_m_k": {"1": 0.149, "2": 0.153, "3": 0.163, "4": 0.145, "5": 0.139, "6": 0.145}, "thermal_diffusivity_at_300_k_mm2_per_s": 0.116, "by_temperature_w_per_m_k": {"100 K": 0.131, "150 K": 0.141, "200 K": 0.145, "250 K": 0.148, "300 K": 0.149, "400 K": 0.151, "500 K": 0.151, "600 K": 0.152}}, "minimum_thermal_conductivity": {"method": "Cahill and Pohl's formula, for comparison, with the speeds of sound from Voigt's averages of VASP's r²SCAN+rVV10 elastic constants. For those a learned potential proposed how the ions follow a strain.", "known_error": "It reads high. For about 35 chalcogenides, the value at 300 K was a median 1.3 times the measured one, and 1.1 to 2.1 for eight in ten. Such cells' Young's moduli average about 14% under the measured ones, so the speeds are probably a little low.", "longitudinal_and_transverse_speeds_km_per_s": [2.51, 1.41], "at_300_k_w_per_m_k": 0.3, "at_high_temperature_w_per_m_k": 0.31}, "thermodynamics": {"method": "Our harmonic sums over the same r²SCAN+rVV10 modes of our DFT code, at constant volume.", "known_error": "They weren't checked against measurements. They leave out anharmonicity, expansion, the glass transition and the configurational entropy.", "heat_capacity_j_per_g_k": {"100 K": 0.212, "150 K": 0.259, "200 K": 0.285, "250 K": 0.3, "300 K": 0.309, "400 K": 0.32, "500 K": 0.325, "600 K": 0.328}, "vibrational_entropy_at_300_k_j_per_k_and_mole_of_atoms": 37.8, "zero_point_energy_mev_per_atom": 32.1}, "vibrations": {"method": "Our sums over the same harmonic r²SCAN+rVV10 modes and Allen–Feldman diffusivities of our DFT code, with the cells pooled. A participation ratio is 1 where all atoms share a mode's energy equally.", "known_error": "They weren't checked against measurements. In four cells of various glasses, VASP's wavenumbers agreed within about 5 cm⁻¹ (root mean square). So small a cell describes the lowest band poorly, and overstates a localised mode's participation ratio.", "columns": ["per cent of the modes", "their mean diffusivity in mm²/s", "per cent of the conductivity at 300 K", "their mean participation ratio at Γ", "per cent of the infrared intensity at Γ, by the Born charges of cells 1, 2 and 6"], "by_wavenumber_per_cm": {"0 to 50": [13.6, 0.324, 41.2, 0.33, 1.7], "50 to 100": [22.7, 0.163, 34.3, 0.39, 5.3], "100 to 150": [17.3, 0.085, 13.3, 0.31, 7.2], "150 to 200": [13.3, 0.043, 5.0, 0.19, 9.0], "200 to 250": [8.3, 0.027, 1.9, 0.1, 7.5], "250 to 300": [2.7, 0.008, 0.2, 0.04, 8.9], "300 to 350": [7.1, 0.022, 1.2, 0.09, 24.3], "350 to 400": [10.8, 0.031, 2.4, 0.12, 28.5], "400 to 450": [4.1, 0.017, 0.5, 0.09, 7.6]}}, "dielectric_response": {"method": "Perturbation theory in r²SCAN+rVV10 by our DFT code, on one shifted k-point, with the ions' part from the harmonic modes at Γ. One soft mode can dominate that part in a cell, so these are medians over cells 1, 2 and 6.", "known_error": "These weren't checked against measurements, and defect levels in a quenched cell's gap can inflate them. In 99 chalcogenide cells the electronic constant was a median 6% above that of a method in VASP, and the static one 9%. In cells 1, 2 and 6, the program warned that the k-points may be too few for this response.", "electronic_dielectric_constant": 8.84, "static_dielectric_constant": 14.4, "mean_born_charges_e": {"Ge": 2.41, "S": -1.79, "Te": -0.59}}, "run_times": ["r²SCAN+rVV10 relaxation, perturbation theory with a field and Allen–Feldman sums in our DFT code, 3 runs (100 atoms): 741 to 800 s each on 16 vCPUs (AMD EPYC).", "r²SCAN+rVV10 relaxation, perturbation theory and Allen–Feldman sums in our DFT code, 3 runs (100 atoms): 745 to 828 s each on 16 vCPUs (AMD EPYC, Intel Xeon)."]}